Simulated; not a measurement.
{"formula": "Ge4SeS3", "space_group": "Pm", "property": "refractive index and optical absorption", "method": {"name": "r²SCAN+rVV10 by independent particles, moved to HSE06's gap, without excitons, local fields, phonons or spin–orbit coupling", "program": "dft", "known_error": "In our tests on 54 crystals with direct gaps over 1.2 eV, it missed the refractive index measured below the gap by 3% on average, while Abbe numbers were about a quarter too high, and absorption near the edge was often only half the measured."}, "notes": ["Local fields would lower the index and the absorption most for light polarised perpendicular to its chains.", "The onsets share the error of HSE06's gap. In our tests on 150 semiconductors to which it gave 1 to 4 eV, HSE06 missed the measured gap by 0.3 eV on average, and was up to about 1 eV too narrow in ionic ones.", "Coordinates of k are in the reciprocal axes of the conventional cell."], "caution": "The crystal's structure or ground state is in some doubt; see the notes after the results.", "values": {"refractive_index_at_long_wavelengths": 3.52, "electronic_permittivity": 12.6, "refractive_index_at_589_nm": 4.44, "refractive_index_at_589_nm_by_polarisation": {"nearly perpendicular to the ab plane": 3.21, "at 4° from a": 4.05, "along b": 6.05}, "birefringence_at_long_wavelengths": 1.162, "birefringence_at_589_nm": 2.84, "abbe_number": null, "onset_of_direct_absorption_at_1_per_μm_eV": 1.16, "onset_above_band_gap_eV": 0.08, "onset_of_direct_absorption_at_10_per_μm_eV": 1.71, "direct_absorption_at_589_nm_per_μm": 27, "efficiency_of_an_ideal_solar_cell_0.5_μm_thick_by_direct_absorption_percent": 29.9}, "structure": {"cell": {"a": 4.626, "b": 3.655, "c": 10.96, "beta": 90.07}, "sites": [["Ge", "1a", 0, 0, 0], ["Ge", "1a", 0.4955, 0, 0.3824], ["Ge", "1b", -0.0785, 0.5, 0.4843], ["Ge", "1b", 0.4126, 0.5, 0.8984], ["Se", "1a", 0.7201, 0, 0.8028], ["S", "1a", 0.2169, 0, 0.5641], ["S", "1b", 0.1998, 0.5, 0.3031], ["S", "1b", 0.6994, 0.5, 0.0768]], "relaxed_in": "r²SCAN+rVV10", "starting_structure": "a calculated one from the Open Quantum Materials Database"}, "ground_state": {"method": "r²SCAN+rVV10", "program": "dft", "energy_above_hull_meV_per_atom": 74, "magnetic_order": "none"}, "notes_on_the_results": {"notes": ["Every transition is moved up by 0.28 eV, which makes the least direct gap 1.13 eV, as in HSE06. The band gap in HSE06 is 1.08 eV, and without phonons nothing is absorbed between the two.", "The transition across r²SCAN+rVV10's least direct gap, at a point near k = (0.43, 0, 0.07), is allowed: its Kane energy 2|p|²/m is 1.64 eV, as a mean over polarisations.", "Some polarisation reaches 1 per μm at 1.13 eV, and at 1.62 eV all of them do, a spread of 0.49 eV. The first polarisation lies at 3° from a and the last along c, 88° apart.", "Up to 8 eV, the mean ε₂, smoothed, has peaks of 15 at 2.3 eV and 15 at 4.7 eV.", "Light of 589 nm lies above the direct gap, so the index there is the real part of a complex one, which we haven't tested and which can change fast with the wavelength. The mean index doesn't rise from 656 nm to 486, where it is 4.29 and 3.56, so it has no Abbe number.", "The mean indices, the absorption, its onsets and the efficiency are from n and k averaged over the three principal polarisations, whose permittivities are the eigenvalues of the complex tensor. The electronic permittivity is the mean of those eigenvalues in the static limit, and so needn't be the mean index squared. At 589 nm the three polarisations have indices of 3.21, 4.05 and 6.05, and coefficients 4πk/λ of 2.6, 32 and 46 per μm. The onsets that are given for single polarisations are for linear ones, which needn't be these. Where the polarisations differ much, a real film or powder can be far from their mean, depending on its grains' size and orientation.", "Sunlight (AM1.5G) offers 44.6 mA/cm² above the band gap of 1.08 eV, of which a film 500 nm thick on a mirror, with no reflection at its front, absorbs 41.4 by direct transitions. With only the radiative loss of a perfect absorber with that gap, a film's efficiency would be 29.9%.", "The remaining notes are on the crystal's structure and ground state.", "The crystal's relaxation moved far from the starting structure.", "At its size, the gap in r²SCAN+rVV10 is typically 20 to 40% too narrow, by our tests, and can be under half the real one."]}, "run_times": {"this_property": ["HSE06 single point with band energies (8 atoms, 96 k-points, bands at 9 k-points): 44 s on 16 vCPUs (AMD EPYC).", "r²SCAN+rVV10 single point with independent-particle optics, 2 runs (8 atoms, 168 k-points): 21 s (1 k-point for the optics, 13 empty bands) and 9.0 min (35 empty bands) on 4 vCPUs (AMD EPYC).", "Together these used 49 vCPU-minutes."]}}